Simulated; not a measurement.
{"formula": "C6H12O4·H2O", "space_group": "C2", "property": "electric field gradients and quadrupole couplings", "method": {"name": "r²SCAN+rVV10", "program": "dft", "known_error": "In our tests on 74 crystals, 83 quadrupole couplings of various elements lay typically 10% from the measured ones, and within 25% four times in five, though small ones can be far off."}, "notes": ["The gradients are for atoms at rest. Vzz is the tensor's principal value of largest size. A coupling is the size of eQVzz/h, for the isotope's tabulated quadrupole moment Q (Stone, IAEA, INDC(NDS)-0833, 2021). A site's number counts its element's sites in the structure's order.", "Our tests had no ²H. Where water or a CH₃, NH₃ or NH₄ group turns, a measured coupling is an average, and can be far smaller.", "The remaining notes are on the crystal's structure and ground state.", "In a crystal of molecules, the gap in r²SCAN+rVV10 was typically 35 to 45% narrower than by G₀W₀ in our tests."], "caution": "Some of these results are doubtful; see the notes after them.", "structure": {"cell": {"a": 10.473, "b": 7.233, "c": 5.047, "beta": 103.13}, "sites": [["C", "4c", 0.0741, 0, 0.524], ["C", "4c", 0.0752, 0.6498, 0.5314], ["C", "4c", 0.1305, 0.8257, 0.6772], ["H", "4c", 0.0443, 0.2661, 0.8891], ["H", "4c", 0.0813, 0.5245, 0.1862], ["H", "4c", 0.1001, 0.0055, 0.3246], ["H", "4c", 0.1112, 0.5292, 0.6589], ["H", "4c", 0.1079, 0.8271, 0.8784], ["H", "4c", 0.22, 0.1596, 0.7018], ["H", "4c", 0.2373, 0.8252, 0.7072], ["O", "2a", 0, 0.3455, 0], ["O", "4c", 0.1181, 0.638, 0.2825], ["O", "4c", 0.1236, 0.1614, 0.6754]], "relaxed_in": "r²SCAN+rVV10", "starting_structure": "a measured one from the Crystallography Open Database"}, "values": {"sites": {"C1": {"Vzz_1e21_V_per_m2": 3.63, "asymmetry": 0.0}, "C2": {"Vzz_1e21_V_per_m2": 3.73, "asymmetry": 0.11}, "C3": {"Vzz_1e21_V_per_m2": -0.68, "asymmetry": 0.52}, "H1": {"Vzz_1e21_V_per_m2": 3.08, "asymmetry": 0.13, "isotope": "2H", "quadrupole_coupling_size_MHz": 0.213, "highest_NQR_line_MHz": 0.166}, "H2": {"Vzz_1e21_V_per_m2": 3.05, "asymmetry": 0.17, "isotope": "2H", "quadrupole_coupling_size_MHz": 0.211, "highest_NQR_line_MHz": 0.167}, "H3": {"Vzz_1e21_V_per_m2": 2.57, "asymmetry": 0.05, "isotope": "2H", "quadrupole_coupling_size_MHz": 0.177, "highest_NQR_line_MHz": 0.135}, "H4": {"Vzz_1e21_V_per_m2": 2.58, "asymmetry": 0.06, "isotope": "2H", "quadrupole_coupling_size_MHz": 0.178, "highest_NQR_line_MHz": 0.136}, "H5": {"Vzz_1e21_V_per_m2": 2.67, "asymmetry": 0.03, "isotope": "2H", "quadrupole_coupling_size_MHz": 0.185, "highest_NQR_line_MHz": 0.14}, "H6": {"Vzz_1e21_V_per_m2": 3.03, "asymmetry": 0.17, "isotope": "2H", "quadrupole_coupling_size_MHz": 0.209, "highest_NQR_line_MHz": 0.166}, "H7": {"Vzz_1e21_V_per_m2": 2.71, "asymmetry": 0.04, "isotope": "2H", "quadrupole_coupling_size_MHz": 0.187, "highest_NQR_line_MHz": 0.142}, "O1": {"Vzz_1e21_V_per_m2": -11.8, "asymmetry": 0.84, "Vzz_axis": "at 90° to the line to its nearest atom, an H", "isotope": "17O", "quadrupole_coupling_size_MHz": 7.29, "highest_NQR_line_MHz": 1.98}, "O2": {"Vzz_1e21_V_per_m2": -15.6, "asymmetry": 0.93, "Vzz_axis": "at 87° to the line to its nearest atom, an H", "isotope": "17O", "quadrupole_coupling_size_MHz": 9.68, "highest_NQR_line_MHz": 2.59}, "O3": {"Vzz_1e21_V_per_m2": -16.1, "asymmetry": 0.89, "Vzz_axis": "at 88° to the line to its nearest atom, an H", "isotope": "17O", "quadrupole_coupling_size_MHz": 9.99, "highest_NQR_line_MHz": 2.69}}}, "ground_state": {"method": "r²SCAN+rVV10", "program": "dft", "energy_above_hull_meV_per_atom": 123, "magnetic_order": "none"}, "notes_on_the_results": {"notes": ["By Löwdin's projections, O1's p orbital along the axis of Vzz holds 1.91 electrons, and the two across it 1.58 each on average; O2's p orbital along the axis of Vzz holds 1.90 electrons, and the two across it 1.50 each on average; O3's p orbital along the axis of Vzz holds 1.93 electrons, and the two across it 1.50 each on average. These counts move charge from anions to cations, so they compare only between sites with like neighbours, and to about 0.03 electron. In our tests such counts followed large changes of a gradient, but not always those of about 10%.", "Where the asymmetry is near 1, Vzz's sign and axis say little.", "The remaining notes are on the crystal's structure and ground state.", "Its volume ends 6% smaller than in the measured structure from which it began. The calculation leaves out thermal and zero-point expansion.", "Learned potentials relaxed some other structures of this formula and put them higher, and DFT didn't calculate them, so one may still be lower."]}, "run_times": {"this_property": ["r²SCAN+rVV10 single point with electric field gradients (25 atoms, 216 k-points): 8 s on 16 vCPUs (AMD EPYC).", "r²SCAN+rVV10 single point (25 atoms, 216 k-points): 13 s on 16 vCPUs (AMD EPYC).", "Together these used 5.6 vCPU-minutes."]}}